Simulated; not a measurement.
{"formula": "CsKCuBr4", "space_group": "P2_1/m", "property": "orbital make-up of the electronic states", "method": {"name": "r²SCAN+U+rVV10 (U = 3 eV on Cu), with Löwdin's projections of the states", "program": "our DFT code", "known_error": "In our tests on eleven compounds of Cr to Ni, VASP's U, which acts on other orbitals than our DFT code's, gave the d states 1 to 9 points more of the valence edge, in one made the lowest empty state another band's, and moved the d states' centre up by up to 0.4 eV and the anion's p down by up to 0.6 in the five where those were compared, while another choice of orbitals often changes a share by 10 to 60% of itself."}, "notes": ["Our DFT code projects the states on free atoms' orbitals, made orthogonal by Löwdin's method, and our own script averages over energy, so counts and shares are approximate.", "A shell's centre is the mean energy of the middle 80% of its filled states, over all its element's atoms, and its marks are the means around their 10% and 90% points. Its count includes its share of the bonds, so a formally empty shell has one too.", "Energies are from the valence-band top, and states are counted down to −12 eV, or −17 for Cs 5p, K 3p and Br 4p. A shell may have gaps between its marks, so its centre is a mean and needn't be a level. Weight in a distant band can pull a mark far out, and the centre too.", "The U lowers the filled states of the shell that it acts on and raises the empty ones, so these figures depend on its size.", "The shares of the highest filled and the lowest empty state are means over any states that are degenerate with them. Those within 0.3 eV can differ, since a flatter band nearby can outweigh that state.", "The rest of the states lies in shells that aren't named, such as most elements' outer s, or in no orbital, as between the atoms. Most metals' empty p shells aren't projected on, so their neighbours' counts and shares take in part of that weight.", "The empty d shell of Cs isn't projected on, so the other atoms' shares take in part of that weight.", "These states are calculated without spin–orbit coupling, which would split Br 4p and Cs 5p.", "The remaining notes are on the crystal's structure and ground state.", "In our tests on five chlorides and bromides, the gap in r²SCAN with a U was up to 1.5 eV too narrow.", "r²SCAN+U+rVV10 can choose the wrong magnetic order, or give one to a crystal that really has none."], "caution": "The crystal's structure or ground state is in some doubt; see the notes after the results.", "structure": {"cell": {"a": 6.325, "b": 7.678, "c": 9.717, "beta": 100.84}, "sites": [["Cs", "2e", 0.2327, 0.25, 0.4136], ["K", "2e", 0.6627, 0.25, 0.9557], ["Cu", "2e", 0.1215, 0.25, 0.7932], ["Br", "2e", 0.1856, 0.25, 0.0424], ["Br", "2e", 0.7897, 0.25, 0.633], ["Br", "4f", 0.2817, 0.5179, 0.7465]], "relaxed_in": "r²SCAN+U+rVV10 (U = 3 eV on Cu)", "starting_structure": "a calculated one from the Alexandria database"}, "values": {"filled_shells": {"Cs 5p": {"electrons_per_atom": 6.0, "centre_eV": -6.96, "lower_mark_eV": -7.0, "upper_mark_eV": -6.9}, "K 3p": {"electrons_per_atom": 6.0, "centre_eV": -12.29, "lower_mark_eV": -12.3, "upper_mark_eV": -12.2}, "Cu 3d": {"electrons_per_atom": 9.4, "centre_eV": -3.48, "lower_mark_eV": -4.4, "upper_mark_eV": -1.3}, "Br 4p": {"electrons_per_atom": 5.6, "centre_eV": -1.51, "lower_mark_eV": -3.4, "upper_mark_eV": -0.5}}, "shares_within_0.3_eV_of_the_valence_band_top_percent": {"Br 4p": 85, "Cu 3d": 14, "the rest": 2}, "shares_within_0.3_eV_of_the_conduction_band_bottom_percent": {"Br 4p": 52, "Cu 3d": 45, "the rest": 3}, "shares_of_the_highest_filled_state_percent": {"Br 4p": 86, "Cu 3d": 13, "the rest": 1}, "shares_of_the_lowest_empty_state_percent": {"Br 4p": 49, "Cu 3d": 47, "the rest": 4}}, "ground_state": {"method": "r²SCAN+U+rVV10", "program": "our DFT code", "energy_above_hull_meV_per_atom": 23, "magnetic_order": "antiferromagnetic"}, "notes_on_the_results": {"notes": ["The highest energy at which Cs 5p holds most of the states is −6.83 eV, and the next band begins 1.85 eV above that. The highest energy at which K 3p holds most of the states is −12.18 eV, and the next band begins 5.15 eV above that.", "The remaining notes are on the crystal's structure and ground state.", "The electrons with a U may settle in several states, and this is the lowest that a search found in this cell."]}, "run_times": {"this_property": ["Our DFT code, r²SCAN+U+rVV10 single point with density of states (28 atoms, 3×3×3 k-mesh, 6×6×6 k-mesh for the density of states, spin-polarised): 10 min on 16 vCPUs (Intel Xeon)."]}}